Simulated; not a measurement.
{"formula": "K3Tl3GeBr8", "space_group": "R-3m", "property": "refractive index and optical absorption", "method": {"name": "r²SCAN+rVV10 by independent particles, moved to HSE06's gap, without excitons, local fields, phonons or spin–orbit coupling", "program": "dft", "known_error": "In our tests on 54 crystals with direct gaps over 1.2 eV, it missed the refractive index measured below the gap by 3% on average, while Abbe numbers were about a quarter too high, and absorption near the edge was often only half the measured."}, "notes": ["If p, d or f levels of Tl form a band edge, spin–orbit coupling mixes them, which can brighten a weak or forbidden transition, though not one that parity forbids, and can shrink the spread between polarisations.", "The onsets share the error of HSE06's gap. In our tests on 150 semiconductors to which it gave 1 to 4 eV, HSE06 missed the measured gap by 0.3 eV on average, and was up to about 1 eV too narrow in ionic ones.", "In our tests on five halides of Tl or Pb, HSE06's gap with the coupling was 0.4 to 1.0 eV narrower than the measured one.", "Coordinates of k are in the reciprocal axes of the conventional cell.", "The remaining notes are on the crystal's structure and ground state.", "Without spin–orbit coupling, the gap in r²SCAN+rVV10 of a halide of Tl or Pb is typically about 10% too narrow.", "With spin–orbit coupling a gap in r²SCAN+rVV10 is usually too narrow, so it needn't be nearer the real one than the gap without."], "caution": "Some of these results are doubtful; see the notes after them.", "structure": {"cell": {"a": 9.192, "c": 22.713}, "sites": [["K", "9d", 0.5, 0, 0.5], ["Tl", "9e", 0.5, 0, 0], ["Ge", "3b", 0, 0, 0.5], ["Br", "6c", 0, 0, 0.2474], ["Br", "18h", 0.1471, 0.8529, 0.5713]], "relaxed_in": "r²SCAN+rVV10", "starting_structure": "a calculated one from the Alexandria database"}, "values": {"refractive_index_at_long_wavelengths": 1.91, "electronic_permittivity": 3.66, "refractive_index_at_589_nm": 1.98, "refractive_index_at_589_nm_by_polarisation": {"across c": 1.97, "along c": 2.01}, "birefringence_at_long_wavelengths": 0.034, "birefringence_at_589_nm": 0.04, "abbe_number": 18, "onset_of_direct_absorption_at_1_per_μm_eV": 3.88, "onset_above_band_gap_eV": 0.05, "onset_of_direct_absorption_at_10_per_μm_eV": 4.51, "direct_absorption_at_589_nm_per_μm": 0, "efficiency_of_an_ideal_solar_cell_0.5_μm_thick_by_direct_absorption_percent": 0.1}, "ground_state": {"method": "r²SCAN+rVV10", "program": "dft", "energy_above_hull_meV_per_atom": 45, "magnetic_order": "none"}, "notes_on_the_results": {"notes": ["Every transition is moved up by 0.57 eV, which makes the least direct gap 3.86 eV, as in HSE06. The band gap in HSE06 is 3.82 eV, and without phonons nothing is absorbed between the two.", "The transition across r²SCAN+rVV10's least direct gap, at the zone-boundary point k = (0.5, 0, 0.5), is weak: its Kane energy 2|p|²/m is 0.61 eV, as a mean over polarisations (0.85 across c and 0.13 along c). The first transition at that point whose mean Kane energy is 1 eV or more lies 1.07 eV higher.", "Some polarisation reaches 1 per μm at 3.87 eV, and at 4.31 eV all of them do, a spread of 0.44 eV. By axis, it is first reached at 3.87 eV across c and 4.31 eV along c.", "Up to 11 eV, the mean ε₂, smoothed by 0.1 eV, has peaks of 2.6 at 4.9 eV, 7.1 at 6.3 eV, 3.9 at 7.5 eV and 2.6 at 9.6 eV.", "Spin–orbit coupling, which is left out, narrows the least direct gap by 0.13 eV, and may move the onsets by as much."]}, "run_times": {"this_property": ["HSE06 single point with band energies (15 atoms, 2×2×2 k-mesh, bands at 1 k-point): 14 s on 16 vCPUs (Intel Xeon).", "r²SCAN+rVV10 single point with independent-particle optics (15 atoms, 3×3×3 k-mesh, 162 bands, k·p interpolation between the k-points): 65 s on 4 vCPUs (Intel Xeon).", "r²SCAN+rVV10 single point with independent-particle optics (15 atoms, 3×3×3 k-mesh, 1 k-point for the optics, 38 empty bands): 50 s on 4 vCPUs (Intel Xeon).", "Together these used 11 vCPU-minutes."]}}